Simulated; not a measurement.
{"step": "CH3CH2OH* → CH3CHOH* + H*", "covered_by": "Cl*, 8 in the cell, or 7.8 a nm²", "face": "Ir(111)", "about": "Part of a network of reactions for the thermal atomic layer deposition of Ir on itself. The slab was cut from the crystal at rev-vdW-DF2's lattice (a = 3.859 Å), and is 11.1 Å thick, with its lowest 67% of atoms held. In rev-vdW-DF2's tests of this slab with Cl, CO and an adatom, a finer k-mesh than the energies' moved an energy of adsorption by up to 0.02 eV (1.0%), a wider cell (where the site was the same) by 0.05 eV (2.3%), and more held layers by 0.06 eV (2.9%), where the percentages are of those energies' mean size.", "method": "Plane-wave PAW DFT in our DFT code. rev-vdW-DF2 made the structures and vibrations, from starts that learned potentials proposed, and r²SCAN+rVV10, optB88-vdW and RPBE are single points on those structures. optB88-vdW is close kin to rev-vdW-DF2, so their agreement shows little. RPBE has no dispersion, so it binds large fragments too weakly, to the slab and to each other. A star marks what is adsorbed. Energies are electronic, with no zero-point energy unless they say so. PET-MAD ran with D3 dispersion. The slab is Ir96, with its lowest 64 atoms held, in a cell of 1.03 nm² by 30 Å, with a dipole correction. Its k-mesh is 2×2 shifted for structures and 3×3 shifted for energies, which are extrapolated from a Gaussian smearing of 0.2 eV. Each energy had a search for lower electronic states. rev-vdW-DF2's also tested for a magnet, and the other methods have spin only where it found one. In a bond or a structure the slab's atoms are marked (s) and the layer's (l), and z is from the slab's highest atom under the layer alone. Atoms count as bonded within 1.22 times the sum of their covalent radii plus 0.1 Å, and hollows of different stacking aren't told apart. Wavenumbers are with the slab held still, so by the reduced mass the stretch of a bond to one of its atoms is too low, by up to about half where that atom is much the lighter. The layer is held still too, so the stretch of a heavy atom's bond to one of its light atoms can be several times too low. The layer's copies are spectators, and whatever the equation names is added to them. Every structure has that same count, which stay whole on the slab but are arranged anew, and its energy is taken against the layer alone, as its own search arranged it, which needn't be the lowest way. What is added can squeeze the spectators into the rest of a small cell, which can cost more than on a wide face at this coverage. Only a metal atom that is added, bare or in a complex, may bond to spectators, and not if one of its ligands is their like. Any other bond to one counts as another species, and so as another step. Whether such a layer would form, or last at a process's temperature, isn't tested here. Each reactant and product is at its lowest found, in a cell of its own with the whole layer.", "the_layer_alone_in_rev-vdW-DF2": {"copies_by_their_bonds": {"Cl to 1 Ir": 4, "Cl to 3 Ir": 4}}, "search": "The learned potential PET-MAD began 18 scans and 40 guesses with the bonds half made, tried tops in 112 further arrangements of the spectators, and refined the lowest. DFT tried 3 of its lowest paths, and a lower one may exist. Moves between sites, of the spectators too, are taken to be faster than the step.", "known_errors": ["Against 15 barriers of small molecules on Ru, Rh, Ir and NiAl, derived from measurements (three are those of functionals that match molecular beams, one of them RPBE), the mean absolute error was 0.41 eV (46% of the mean size) in rev-vdW-DF2, 0.50 (55%) in r²SCAN+rVV10, 0.35 (39%) in optB88-vdW and 0.16 (18%) in RPBE. On average rev-vdW-DF2 put the 7 from the gas 0.56 eV (77%) too low, the 5 splittings on the surface 0.29 eV (31%) too low and the 3 recombinations 0.28 eV (22%) too high. In rev-vdW-DF2, 29 differences between them of over 0.2 eV (0.87 on average) were 58% off, and 86% had the right sign. So rev-vdW-DF2 missed our pass mark (0.2 eV and 25%, with differences under 50% off and 85% right in sign). RPBE met it. Trends between faces are barely tested. No measured case had a halogen, a precursor or a large ligand, or was on Mo or a silicide.", "That check is of clean faces. Among spectators only two values were checked, water's binding among O on Ru and CO's barrier to burning among O on Rh (with 0.44 of a layer, against the measured 0.5), and the mean absolute error was 0.18 eV (20% of the mean size) in rev-vdW-DF2, 0.33 (37%) in r²SCAN+rVV10, 0.18 (21%) in optB88-vdW and 0.27 (30%) in RPBE. These are too few for a pass.", "A lower arrangement may exist. A fragment that is no step's reactant has seldom had such a start.", "Of 161 random states and tops on covered faces, a search twice as long from another seed found one lower by over 0.1 eV for 29 (18%), by 1.12 eV at most, and only a higher one for 25. It found one for 1 of the 2 that had none.", "In 14 random cases with no spin in the narrower cells, VASP's r²SCAN+rVV10 gave the saddles' heights over their two ends within 0.008 eV of this program's on average (1.0% of their mean size), and 0.04 eV at worst."], "outcome": "The top is a saddle that was converged on DFT's forces, with a negative curvature along its mode. DFT relaxations from its two sides gave the structures before and after it. Those could stop at 0.05 eV/Å, so either may be a shelf and no true minimum.", "top_above_the_reactants_eV": {"covered": {"rev-vdW-DF2": 1.02, "r²SCAN+rVV10": 1.17, "optB88-vdW": 1.07, "RPBE": 0.97, "range": "0.20 eV, 19% of their mean size (0.15 eV without RPBE)"}, "clean": {"rev-vdW-DF2": 0.66, "r²SCAN+rVV10": 0.7, "optB88-vdW": 0.75, "RPBE": 0.69}}, "top_above_the_free_molecule_eV": {"covered": {"rev-vdW-DF2": 0.33, "r²SCAN+rVV10": 0.25, "optB88-vdW": 0.26, "RPBE": 1.4, "range": "1.15 eV, 205% of their mean size (0.08 eV without RPBE)", "signs": "agree"}, "clean": {"rev-vdW-DF2": -0.12, "r²SCAN+rVV10": -0.3, "optB88-vdW": -0.08, "RPBE": 0.72}}, "top_above_the_products_eV": {"covered": {"rev-vdW-DF2": 0.27, "r²SCAN+rVV10": 0.29, "optB88-vdW": 0.25, "RPBE": -0.29, "range": "0.58 eV, 211% of their mean size (0.04 eV without RPBE)"}, "clean": {"rev-vdW-DF2": 0.91, "r²SCAN+rVV10": 1.06, "optB88-vdW": 0.92, "RPBE": 0.69}}, "reaction_energy_eV": {"covered": {"rev-vdW-DF2": 0.75, "r²SCAN+rVV10": 0.87, "optB88-vdW": 0.82, "RPBE": 1.25, "range": "0.50 eV, 54% of their mean size (0.12 eV without RPBE)", "signs": "agree"}, "clean": {"rev-vdW-DF2": -0.24, "r²SCAN+rVV10": -0.35, "optB88-vdW": -0.18, "RPBE": 0.0}}, "rates": {"about": "By transition-state theory, at kT/h over the highest in free energy of the top and the two sides, with no tunnelling, diffusion or count of equivalent paths. Where two fragments meet, a constant is per site, and is to be multiplied by both coverages. The adsorbate's atoms vibrate harmonically on a rigid slab, with imaginary modes and those under 50 cm⁻¹ raised to that, which understates the entropy of what is loosely bound. They leave out the layer's own vibrations and the entropy of its arrangements.", "°C": [200, 300, 400], "forward": {"rev-vdW-DF2_zero_point_change_to_the_top_eV": -0.17, "rev-vdW-DF2_prefactor_over_the_top_at_300_°C_per_s": "3.3e+12", "log10_rate_constant_per_s": {"rev-vdW-DF2": [3.5, 5.1, 6.2], "r²SCAN+rVV10": [1.9, 3.8, 5.1], "optB88-vdW": [3.0, 4.7, 5.9], "RPBE": [-0.4, 1.7, 3.3], "range": [3.9, 3.4, 2.9], "range_without_RPBE": [1.6, 1.3, 1.1]}}, "backward": {"rev-vdW-DF2_zero_point_change_to_the_top_eV": -0.06, "rev-vdW-DF2_prefactor_over_the_top_at_300_°C_per_s": "6.4e+13", "log10_rate_constant_per_s": {"rev-vdW-DF2": [11.5, 12.0, 12.3], "r²SCAN+rVV10": [11.2, 11.8, 12.1], "optB88-vdW": [11.8, 12.2, 12.5], "RPBE": [13.0, 13.1, 13.1], "range": [1.8, 1.3, 1.0], "range_without_RPBE": [0.6, 0.4, 0.4]}}, "from_the_gas": {"about": "Of an ideal gas that is trapped at every collision, and then either leaves or takes this step, on 15 sites a nm². It assumes a free way to where the path begins, which may be a ready hole in the layer, so the real chance may be orders of magnitude lower.", "collisions_per_site_and_s_at_10_Pa": [12000.0, 11000.0, 10000.0], "log10_chance_per_collision_if_the_way_in_is_free": {"rev-vdW-DF2": [-7.1, -6.6, -6.2], "r²SCAN+rVV10": [-6.2, -5.9, -5.6], "optB88-vdW": [-6.4, -6.0, -5.7], "RPBE": [-23.0, -19.8, -17.5], "range": [16.8, 13.9, 11.9], "range_without_RPBE": [0.9, 0.7, 0.6]}}}, "in_rev-vdW-DF2": {"apart": {"CH3CH2OH*": "O to 1 Ir", "CH3CHOH*": "C to 1 Ir; O to 1 Ir", "H*": "H to 1 Ir"}, "along_the_path": {"before": {"eV_against_the_top_on_the_structures_mesh": -0.47, "parting_C5–H7_Å": 1.11, "bonded": "it lies clear of the slab"}, "top": {"eV_against_the_top_on_the_structures_mesh": 0.0, "parting_C5–H7_Å": 1.69, "bonded": "H to 1 Ir"}, "after": {"eV_against_the_top_on_the_structures_mesh": -0.06, "parting_C5–H7_Å": 2.27, "bonded": "H to 1 Ir"}}, "at_the_top": {"bonds_to_the_slab_Å": {"H7–Ir(s)": [1.68]}, "own_bonds_Å": {"C1–H2": 1.1, "C1–H3": 1.1, "C1–H4": 1.1, "C1–C5": 1.48, "C5–H6": 1.1, "C5–O8": 1.3, "O8–H9": 1.02}, "bader_charge_e": 0.44, "bader_charges_e": {"C1": 0.02, "H2": 0.09, "H3": 0.05, "H4": 0.06, "C5": 0.69, "H6": 0.12, "H7": -0.09, "O8": -1.08, "H9": 0.58}, "work_function_eV": {"the_layer_alone": 6.01, "with_it": 5.17}, "wavenumbers_cm-1": "178i 79 122 139 151 205 250 405 558 682 795 870 956 976 1079 1234 1324 1352 1387 1400 1478 1635 2850 2936 2994 3013 3063", "to_the_nearest_spectators_Å": ["H9–Cl(l) 1.94", "H2–Cl(l) 2.58", "H2–Cl(l) 2.75"], "structure_Å": "C1 0.00 0.00 3.86; H2 -0.74 0.28 3.10; H3 -0.06 0.78 4.64; H4 -0.27 -0.98 4.29; C5 1.38 -0.02 3.33; H6 1.93 0.91 3.16; H7 1.26 0.00 1.65; O8 2.07 -1.10 3.56; H9 3.01 -0.93 3.21; Ir(s) 1.59 0.09 0.01; Cl(l) 4.42 0.11 2.38; Cl(l) -1.07 2.59 1.99; Cl(l) -3.36 0.06 2.28"}}, "notes": ["Where a top lies below the reactants or the products, the barrier is only the rise to the higher of those.", "In RPBE the reactant lies above the free molecule at this structure, so barriers and rates from that state mean little there."], "doubts": ["Some of these results are doubtful; see the notes after them."], "notes_on_the_results": {"doubts": ["Past the top one product has yet to bond to the surface. DFT didn't follow the rest of the way, so the barrier may be too low."]}, "run_times": ["a search for a fragment's layers with the learned potential PET-MAD (112 atoms): 2,053 s on 16 vCPUs (AMD EPYC).", "anneals by molecular dynamics, and relaxations with a learned potential, and not DFT (104 atoms): 101 s on one shared H100.", "relaxations with a learned potential, and not DFT (104 atoms): 1 s on one shared H100.", "rev-vdW-DF2 relaxation of a slab in our DFT code, 5 runs (104 atoms): 65 to 196 s each on 16 vCPUs (AMD EPYC, Intel Xeon).", "rev-vdW-DF2 single point on a slab in our DFT code, with a search for lower electronic states, 4 runs (104 to 113 atoms): 75 to 780 s each on 16 vCPUs (AMD EPYC, Intel Xeon).", "a search for a fragment's poses with the learned potential PET-MAD (105 atoms): 680 s on 16 vCPUs (AMD EPYC).", "a search for a step's saddles with the learned potential PET-MAD, 2 runs (105 to 113 atoms): 1,580 to 2,440 s each on 16 vCPUs (AMD EPYC, Intel Xeon).", "a search for a fragment's poses among spectators with the learned potential PET-MAD (113 atoms): 666 s on 16 vCPUs (AMD EPYC).", "rev-vdW-DF2 search for a saddle and its ends in our DFT code, with the learned potential PET-MAD choosing the steps (113 atoms): 1,463 s on 16 vCPUs (AMD EPYC).", "r²SCAN+rVV10 single point on a slab in our DFT code, with a search for lower electronic states, 2 runs (104 to 113 atoms): 359 to 644 s each on 16 vCPUs (AMD EPYC, Intel Xeon).", "optB88-vdW single point on a slab in our DFT code, with a search for lower electronic states, 2 runs (104 to 113 atoms): 101 to 123 s each on 16 vCPUs (AMD EPYC, Intel Xeon).", "RPBE single point on a slab in our DFT code, with a search for lower electronic states, 2 runs (104 to 113 atoms): 64 to 74 s each on 16 vCPUs (AMD EPYC).", "rev-vdW-DF2 force constants of an adsorbate by finite differences in our DFT code, 2 runs (113 atoms): 1,495 to 1,719 s each on 16 vCPUs (Intel Xeon)."]}